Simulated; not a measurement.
{"step": "Al(CH3)2Br* → Al(CH3)2* + Br*", "face": "Mo(321)", "about": "Part of a network of reactions for the thermal atomic layer deposition of Mo on itself. The slab was cut from the crystal at rev-vdW-DF2's lattice (a = 3.149 Å), and is 8.2 Å thick, with its lowest 45% of atoms held. It has narrow (110) terraces, between close-packed steps. In rev-vdW-DF2's tests of this slab with Cl, CO and an adatom, a finer k-mesh than the energies' moved an energy of adsorption by up to 0.02 eV (0.9%), a wider cell (where the site was the same) by 0.010 eV (0.5%), and more held layers by 0.007 eV (0.4%), where the percentages are of those energies' mean size.", "method": "Plane-wave PAW DFT in our DFT code. rev-vdW-DF2 made the structures and vibrations, from starts that learned potentials proposed, and r²SCAN+rVV10, optB88-vdW and RPBE are single points on those structures. optB88-vdW is close kin to rev-vdW-DF2, so their agreement shows little, and RPBE has no dispersion, so it binds large fragments too weakly. A star marks what is adsorbed. Each fragment is alone in its cell on a clean face, where a film that grows is crowded and rough. Energies are electronic, with no zero-point energy unless they say so. The slab is Mo66, with its lowest 30 atoms held, in a cell of 1.11 nm² by 25 Å, with a dipole correction. Its k-mesh is 2×2 shifted for structures and 3×3 for energies, which are extrapolated from a Gaussian smearing of 0.2 eV. Each energy had a search for lower electronic states. rev-vdW-DF2's also tested for a magnet, and the other methods have spin only where it found one. Wavenumbers are with the slab held still, so by the reduced mass the stretch of a bond to one of its atoms is too low, by up to about half where that atom is much the lighter. Reactants and products are each at their lowest found, and apart, from runs that aren't among those timed here. Free molecules and solids were relaxed in rev-vdW-DF2 too, in cells and meshes of their own, and each method has one cutoff for them and the slab. Atoms count as bonded within 1.22 times the sum of their covalent radii plus 0.1 Å, and hollows of different stacking aren't told apart.", "search": "The learned potential PET-MAD began 18 scans and 40 guesses with the bonds half made, and refined the lowest, which it also tried at 24 other places. Another learned potential climbed from 32 copies of the lowest tops. DFT tried 3 of the lowest paths, and a lower one may exist. Moves between sites and conformers are taken to be faster than the step. One calculator jumped between all these structures, which is the likely cause of any warning on its trajectory's energy.", "known_errors": ["Against 15 barriers of small molecules on Ru, Rh, Ir and NiAl, derived from measurements (three are those of functionals that match molecular beams, one of them RPBE), the mean absolute error was 0.41 eV (46% of the mean size) in rev-vdW-DF2, 0.50 (55%) in r²SCAN+rVV10, 0.35 (39%) in optB88-vdW and 0.16 (18%) in RPBE. On average rev-vdW-DF2 put the 7 from the gas 0.56 eV (77%) too low, the 5 splittings on the surface 0.29 eV (31%) too low and the 3 recombinations 0.28 eV (22%) too high. In rev-vdW-DF2, 29 differences between them of over 0.2 eV (0.87 on average) were 58% off, and 86% had the right sign. So rev-vdW-DF2 missed our pass mark (0.2 eV and 25%, with differences under 50% off and 85% right in sign). RPBE met it. Trends between faces are barely tested. No measured case had a halogen, a precursor or a large ligand, or was on Mo or a silicide.", "In all 26 whole reactions that were checked against tabulated enthalpies (of metal halides, carbonyls and RuO₄), all four methods put the way from the gaseous precursor to the film too far uphill, by a mean 1.6 to 1.9 eV a molecule (47% to 57% of the mean size). Their spread doesn't show this error, and how it's shared among the steps is unknown.", "A random 162 steps were searched again on PET-MAD alone, about three times as hard and from another seed. In rev-vdW-DF2 its top was over 0.1 eV lower (about 14% of a typical barrier) in 24, and that much higher in 11. Only 10 of the lower ones were converged saddles that lead to the products, and those were at most 0.5 eV lower.", "As a test of the program alone, VASP made r²SCAN+rVV10 single points on the same structures for 1099 steps of smaller fragments without spin. Its barriers differed from our DFT code's by a mean 0.004 eV (0.6% of their mean size), and by at most 0.03."], "outcome": "The top is a saddle that was converged on DFT's forces, with a negative curvature along its mode. DFT relaxations from its two sides gave the structures before and after it. Those could stop at 0.05 eV/Å, so either may be a shelf and no true minimum.", "top_above_the_reactants_eV": {"rev-vdW-DF2": 0.15, "r²SCAN+rVV10": 0.19, "optB88-vdW": 0.15, "RPBE": 0.14, "range": "0.05 eV, 32% of their mean size (0.04 eV without RPBE)"}, "top_above_the_free_molecule_eV": {"rev-vdW-DF2": -2.74, "r²SCAN+rVV10": -3.1, "optB88-vdW": -2.64, "RPBE": -1.4, "range": "1.70 eV, 69% of their mean size (0.46 eV without RPBE)", "signs": "agree"}, "reaction_energy_eV": {"rev-vdW-DF2": -0.66, "r²SCAN+rVV10": -0.69, "optB88-vdW": -0.67, "RPBE": -0.95, "range": "0.29 eV, 39% of their mean size (0.03 eV without RPBE)", "signs": "agree"}, "rates": {"about": "By transition-state theory, at kT/h over the highest in free energy of the top and the two sides, with no tunnelling, diffusion or count of equivalent paths. Where two fragments meet, a constant is per site, and is to be multiplied by both coverages. The adsorbate's atoms vibrate harmonically on a rigid slab, with imaginary modes and those under 50 cm⁻¹ raised to that, which understates the entropy of what is loosely bound.", "°C": [200, 300, 400], "forward": {"rev-vdW-DF2_zero_point_change_to_the_top_eV": -0.02, "rev-vdW-DF2_prefactor_over_the_top_at_300_°C_per_s": "3.1e+12", "log10_rate_constant_per_s": {"rev-vdW-DF2": [11.1, 11.3, 11.5], "r²SCAN+rVV10": [10.7, 11.0, 11.3], "optB88-vdW": [11.1, 11.3, 11.5], "RPBE": [11.2, 11.5, 11.6], "range": [0.5, 0.5, 0.3], "range_without_RPBE": [0.4, 0.3, 0.2]}}, "backward": {"rev-vdW-DF2_zero_point_change_to_the_top_eV": -0.03, "rev-vdW-DF2_prefactor_over_the_top_at_300_°C_per_s": "2.2e+11", "log10_rate_constant_per_s": {"rev-vdW-DF2": [3.0, 4.4, 5.4], "r²SCAN+rVV10": [2.4, 3.9, 5.0], "optB88-vdW": [2.9, 4.3, 5.4], "RPBE": [0.0, 2.0, 3.4], "range": [3.0, 2.4, 2.0], "range_without_RPBE": [0.6, 0.5, 0.4]}}, "from_the_gas": {"about": "Of an ideal gas that is trapped at every collision, and then either leaves or takes this step, on 15 sites a nm².", "collisions_per_site_and_s_at_10_Pa": [6900.0, 6300.0, 5800.0], "log10_chance_per_collision": {"rev-vdW-DF2": [0.0, 0.0, 0.0], "r²SCAN+rVV10": [0.0, 0.0, 0.0], "optB88-vdW": [0.0, 0.0, 0.0], "RPBE": [0.0, 0.0, 0.0], "range": [0.0, 0.0, 0.0], "range_without_RPBE": [0.0, 0.0, 0.0]}}}, "in_rev-vdW-DF2": {"apart": {"Al(CH3)2Br*": "Al to 5 Mo; Br to 2 Mo; C to 1 Mo", "Al(CH3)2*": "Al to 6 Mo; C to 1 Mo", "Br*": "Br to 2 Mo"}, "along_the_path": {"before": {"eV_against_the_top_on_the_structures_mesh": -0.14, "parting_Al1–Br2_Å": 2.74, "bonded": "Al to 5 Mo; Br to 2 Mo; C to 1 Mo"}, "top": {"eV_against_the_top_on_the_structures_mesh": 0.0, "parting_Al1–Br2_Å": 3.71, "bonded": "Al to 5 Mo; Br to 2 Mo; C to 1 Mo"}, "after": {"eV_against_the_top_on_the_structures_mesh": -0.1, "parting_Al1–Br2_Å": 4.17, "bonded": "Al to 5 Mo; Br to 3 Mo; C to 1 Mo; H to 1 Mo"}}, "at_the_top": {"bonds_to_the_slab_Å": {"Al1–Mo(s)": [2.64, 2.73, 2.77, 3.12, 3.25], "Br2–Mo(s)": [2.66, 2.67], "C7–Mo(s)": [2.68]}, "own_bonds_Å": {"Al1–C3": 2.01, "Al1–C7": 2.03}, "bader_charge_e": -0.41, "bader_charges_e": {"Al1": 1.63, "Br2": -0.55, "C3": -0.73, "C7": -0.72}, "work_function_eV": {"clean": 4.45, "with_it": 4.3}, "d_band_centre_of_the_bonded_atoms_when_clean_eV": -0.19, "largest_move_of_a_slab_atom_Å": 0.11, "wavenumbers_cm-1": "38i 76 83 106 114 152 154 164 203 224 240 264 512 515 566 587 608 657 1190 1201 1288 1302 1367 1377 2548 2624 2927 2932 2999 3006", "structure_Å": "Al1 0.00 0.00 1.02; Br2 -2.39 -2.60 2.15; C3 1.67 -0.69 1.91; H4 1.87 -0.08 2.80; H5 1.52 -1.74 2.20; H6 2.65 -0.72 1.35; C7 -0.57 1.74 1.89; H8 -0.63 2.72 1.34; H9 -1.61 1.62 2.25; H10 0.10 1.93 2.74; Mo(s) -0.80 -0.29 -1.48; Mo(s) 0.15 2.15 -0.65; Mo(s) 2.20 0.27 -0.65; Mo(s) -2.79 -1.00 0.06; Mo(s) -0.80 -3.00 0.04"}}, "notes": ["No barrier was sought between the gas and its adsorbed state."], "run_times": ["a search for a fragment's poses with the learned potential PET-MAD (76 atoms): 407 s on 16 vCPUs (AMD EPYC).", "a search for a step's saddles with the learned potential PET-MAD (76 atoms): 477 s on 16 vCPUs (AMD EPYC).", "rev-vdW-DF2 search for a saddle and its ends in our DFT code, with the learned potential PET-MAD choosing the steps, 2 runs (76 atoms): 1,695 to 1,907 s each on 16 vCPUs (Intel Xeon).", "rev-vdW-DF2 relaxation of a slab in our DFT code (66 atoms): 29 s on 16 vCPUs (AMD EPYC).", "rev-vdW-DF2 single point on a slab in our DFT code, with a search for lower electronic states, 3 runs (66 to 76 atoms): 16 to 471 s each on 16 vCPUs (AMD EPYC, Intel Xeon).", "r²SCAN+rVV10 single point on a slab in our DFT code, with a search for lower electronic states, 2 runs (66 to 76 atoms): 117 to 151 s each on 16 vCPUs (AMD EPYC).", "optB88-vdW single point on a slab in our DFT code, with a search for lower electronic states, 2 runs (66 to 76 atoms): 36 to 85 s each on 16 vCPUs (AMD EPYC, Intel Xeon).", "RPBE single point on a slab in our DFT code, with a search for lower electronic states, 2 runs (66 to 76 atoms): 34 to 48 s each on 16 vCPUs (AMD EPYC).", "searches for saddles and their ends with a learned potential, and not DFT (76 atoms): 43 s on one shared H100.", "rev-vdW-DF2 force constants of an adsorbate by finite differences in our DFT code, 2 runs (76 atoms): 438 to 564 s each on 16 vCPUs (AMD EPYC)."]}